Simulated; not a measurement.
{"reaction": "HfMe → Hf + Me", "what": "Loss of Me from methylhafnium as a radical, in the gas", "ligands": {"Me": "methyl"}, "about": "Each species is calculated as one uncharged molecule in vacuum, in its lowest form found, whatever its form in a real solid, liquid or vapour. Molecules are chosen to fill series, and some have never been made.", "series": ["Loss of Me from MMe as a radical, in the gas", "Loss of X from HfX as a radical, in the gas", "Loss of Me from HfMeₙ as a radical, in the gas"], "method": {"program": "The DFT code, in Gaussian basis sets, with all electrons and scalar relativity (X2C).", "structures": "Shapes, conformers and spins were searched with the learned potential OrbMol-v2. The lowest few of each spin were then relaxed in PBE0-D3(BJ), which also gave the harmonic vibrations. That used x2c-TZVPPall on C and H, and the energies' basis on other atoms.", "energies": "Single points on those structures, each with a search for lower electronic states, in x2c-TZVPPall (quadruple zeta from K on) with added diffuse functions, and with no counterpoise correction. Open shells are unrestricted, and so is a singlet where that lowers it. Each species has the spin that is lowest in ωB97M-V, which is the main method. ωB97M(2) is a double hybrid. Its second-order term can fail badly for a partly filled d shell, above all in the first row.", "CCSD(T)": "On restricted Hartree–Fock orbitals, in x2c-TZVPPall, plus MP2's change on going to x2c-QZVPPall with added diffuse functions. Hf to Hg instead have cc-pwCVTZ-PP and cc-pwCVQZ-PP, with core potentials. The valence is correlated, with any shells just under it, and the rest is frozen. It isn't extrapolated to a complete basis.", "thermal_terms": "An ideal gas at 1 bar, of rigid rotors with PBE0-D3(BJ)'s unscaled harmonic vibrations. The entropy of modes under about 100 cm⁻¹ is damped by Grimme's formula. Only one conformer counts, so entropies and free energies of floppy molecules are rough. All the methods share these terms, and the spin–orbit shift.", "charges_and_bond_orders": "Intrinsic charges and spin populations come from the DFT code's own form of intrinsic atomic orbitals, and bond orders are Wiberg–Mayer indices in similar orbitals.", "spin_orbit_coupling": "Only degenerate radicals' first-order lowering is counted, from their PBE0 orbitals, or for a free atom from the DFT code's built-in PBE atom."}, "check_against_measurements": "This reaction counts as unchecked, as the check had too few cases like it. On 30 measured transition metals' bond enthalpies (nearly all to F, Cl or methyl, and none of them to Zr or Hf), ωB97M-V is off by a mean of 18 kJ/mol (4.8%), and passes the marks that were set beforehand.", "check_of_the_search": "Of 139 random reactions that were searched again, with 2.5 times the effort and other random starts, 0 of 263 species and 2 of 32 saddles came out over 4 kJ/mol lower. The largest fall in a barrier was 41 kJ/mol (13%). The reaction enthalpies moved by a mean of 0.1 kJ/mol (0.04%). That leaves out 1 whose repeat hadn't ended.", "doubts": ["HfMe has a degenerate ground state, whose spin–orbit lowering (about 16 kJ/mol to first order) is treated only roughly, and may be missed in part or wholly. Every method shares that error.", "Hf has a degenerate ground state, whose spin–orbit lowering (about 37 kJ/mol to first order) is treated only roughly, and may be missed in part or wholly. Every method shares that error."], "products_less_reactants": {"enthalpy_at_298_K_kJ_per_mol": {"ωB97M-V": 264.5, "PBE0-D3(BJ)": 264.3, "r²SCAN-D4": 259.1, "ωB97M(2)": 269.5, "CCSD(T)": 263.7}, "agreement": "The 5 values agree on its sign. They span 10 kJ/mol, or 4% of ωB97M-V's.", "its_parts_kJ_per_mol": {"ωB97M-V electronic energy": 288.1, "spin–orbit shift": -21.2, "PBE0-D3(BJ) zero-point energy": -6.4, "heating to 298 K": 4.0}, "PBE0-D3(BJ)_entropy_at_298_K_J_per_mol_K": 107, "ωB97M-V_Gibbs_energy_at_1_bar_kJ_per_mol": {"298 K": 233, "500 K": 211, "700 K": 189}, "D3(BJ)_dispersion's_part_of_PBE0's_value_kJ_per_mol": 4.7}, "the_broken_bond_in_PBE0-D3(BJ)": {"ligand": "Me", "distances_Å": {"Hf–C": 2.134}, "bond_order": 1.01, "relaxed_force_constant_N_per_m": 220, "ligand's_intrinsic_charge_e": -0.34, "ligand's_Bader_charge_e": -0.55, "electronic_energy_to_part_the_unrelaxed_fragments_kJ_per_mol": 319, "their_relaxation_afterwards_kJ_per_mol": {"the rest": 0, "the ligand": -33}}, "ceilings_on_the_rate": {"method": "A rough ceiling, as no path was searched: the equilibrium constant, times the rate at which the two products would rejoin if every collision of hard spheres 5 Å across did so, and at most kT/h. A barrier to rejoining, a change of spin or the need to line up makes the real rate lower, perhaps by powers of ten. It's the forward rate alone, in the high-pressure limit, so a small molecule at a reactor's pressure can be far slower, and a surface far faster. The rates aren't checked against measurements, and an error of 10 kJ/mol changes one 8-fold at 300 °C. The methods share their entropies, whose error can be tenfold too, and isn't in the spread.", "200 °C": {"log10_of_the_rate_per_s": {"ωB97M-V": -13.6, "PBE0-D3(BJ)": -13.5, "r²SCAN-D4": -13.0, "ωB97M(2)": -14.1, "CCSD(T)": -13.5}, "spread_across_methods_in_powers_of_ten": 1.1, "in_ωB97M-V": {"set_by": "the products' parting", "ΔH_kJ_per_mol": 265, "log10_of_the_prefactor_of_exp(−ΔH/RT)_per_s": 15.7}}, "300 °C": {"log10_of_the_rate_per_s": {"ωB97M-V": -8.5, "PBE0-D3(BJ)": -8.5, "r²SCAN-D4": -8.0, "ωB97M(2)": -9.0, "CCSD(T)": -8.4}, "spread_across_methods_in_powers_of_ten": 0.9, "in_ωB97M-V": {"set_by": "the products' parting", "ΔH_kJ_per_mol": 265, "log10_of_the_prefactor_of_exp(−ΔH/RT)_per_s": 15.7}}, "400 °C": {"log10_of_the_rate_per_s": {"ωB97M-V": -4.9, "PBE0-D3(BJ)": -4.9, "r²SCAN-D4": -4.5, "ωB97M(2)": -5.3, "CCSD(T)": -4.9}, "spread_across_methods_in_powers_of_ten": 0.8, "in_ωB97M-V": {"set_by": "the products' parting", "ΔH_kJ_per_mol": 265, "log10_of_the_prefactor_of_exp(−ΔH/RT)_per_s": 15.6}}}, "species": [{"species": "HfMe", "name": "methylhafnium", "formula": "CH3Hf", "spin": "doublet", "⟨S²⟩_in_ωB97M-V": 0.764, "spins_tried": ["doublet", "quartet"], "starts_relaxed": {"by the learned potential": 34, "by DFT, until clearly higher": 10}, "in_PBE0-D3(BJ)": {"bonds_to_the_centre": [{"ligand": "Me", "count": 1, "distances_Å": {"Hf–C": 2.134}, "bond_order": 1.01, "relaxed_force_constant_N_per_m": 220, "ligand's_intrinsic_charge_e": -0.34}], "centre's_charge_e": {"intrinsic": 0.34, "Bader": 0.55}, "centre's_intrinsic_spin_population": 1.03, "dipole_moment_D": 0.37, "highest_filled_level_eV": -4.46, "orbital_gap_eV": 2.89, "zero_point_energy_kJ_per_mol": 84.6, "entropy_at_298_K_J_per_mol_K": 274, "strongest_harmonic_infrared_bands_[cm⁻¹,km/mol]": [[306, 2], [507, 15], [1138, 63], [1357, 30], [1389, 11]], "atoms_Å": "Hf 0.000 0.000 0.000; C 0.440 1.890 -0.887; H 0.454 1.810 -1.982; H 1.427 2.229 -0.542; H -0.312 2.638 -0.601"}}, {"species": "Hf", "name": "hafnium atom", "formula": "Hf", "spin": "triplet", "⟨S²⟩_in_ωB97M-V": 2.003, "spins_tried": ["singlet", "triplet", "quintet"], "electronic_energies_of_other_low_spins_over_this_one_kJ_per_mol": {"broken-symmetry singlet (a mixture of spins, with ⟨S²⟩ = 1.00 in ωB97M-V)": {"ωB97M-V": 28.6, "PBE0-D3(BJ)": 30.5, "r²SCAN-D4": 19.1, "ωB97M(2)": 29.6}}, "in_PBE0-D3(BJ)": {"centre's_intrinsic_spin_population": 2.0, "dipole_moment_D": 0.0, "highest_filled_level_eV": -4.44, "orbital_gap_eV": 2.96, "zero_point_energy_kJ_per_mol": 0.0, "entropy_at_298_K_J_per_mol_K": 187, "atoms_Å": "Hf 0.000 0.000 0.000"}}, {"species": "Me", "name": "methyl radical", "formula": "CH3", "smiles": "[CH3]", "spin": "doublet", "⟨S²⟩_in_ωB97M-V": 0.753}], "run_times": ["search over shapes, conformers and spins, with the learned potential OrbMol-v2, 2 runs (4 to 5 atoms): 14 to 18 s each on 4 vCPUs (AMD EPYC).", "PBE0-D3(BJ) relaxations and vibrations, in the DFT code, 3 runs (1 to 5 atoms): 14 to 927 s each on 4 vCPUs (AMD EPYC, Intel Xeon).", "single points in four functionals, with PBE0's charges and bond orders, in the DFT code, 4 runs (1 to 5 atoms): 15 to 341 s each on 4 vCPUs (AMD EPYC).", "PBE0 single points without and with spin–orbit coupling, in the DFT code, 3 runs (1 to 5 atoms): 3 to 27 s each on 4 vCPUs (AMD EPYC).", "CCSD(T) in a triple-zeta basis, and MP2 in a quadruple-zeta one, in the DFT code (5 atoms): 114 s on 8 vCPUs (AMD EPYC).", "CCSD(T) in a triple-zeta basis, and MP2 in a quadruple-zeta one, in the DFT code, 2 runs (1 to 4 atoms): 4 to 37 s each on 4 vCPUs (AMD EPYC).", "PBE0-D3(BJ) single points of the two unrelaxed fragments, in the DFT code (1 atoms): 23 s on 4 vCPUs (AMD EPYC)."]}